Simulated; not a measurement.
{"property": "hyperfine couplings of a paramagnetic defect, as ESR and ENDOR would see them", "host": "α-Al₂O₃", "formula": "Al2O3", "defect": "Mg on a site of Al next to Mg on a site of Al", "symbol": "Mg_Al–Mg_Al", "charge": 1, "spin_S": "3/2", "method": "Every coupling is calculated by DFT, and not measured, in the plane-wave PAW program VASP 6.6.1 (a patched build), with the tensors as in Szász, Hornos, Marsman and Gali (Phys. Rev. B 88, 075202). Each is under its method's name: the screened hybrid HSE06; DD-PBE0, an unscreened hybrid with a share of 1/ε∞ = 0.322 of exact exchange (with ε∞ from r²SCAN in our DFT code); the meta-GGA r²SCAN; or the GGA PBEsol. With less exact exchange a trapped carrier tends to spread further. The cell has 190 sites, on r²SCAN's lattice from our DFT code, with the Γ point alone, a cutoff of 405 eV and the PAW files Al_GW, Mg_pv and O. The starting structure and the spin came from an earlier search over sites, shapes and spins, in r²SCAN and HSE06 in our DFT code. HSE06 relaxed it at that spin, aiming at forces under 0.05 eV/Å. Each method was then made self-consistent at that one structure and spin, from HSE06's orbitals. The contact term includes VASP's perturbative term for the core's polarisation at O, which VASP finds with a GGA's potential in every method. It leaves out the frozen core's polarisation at Al and Mg. No zero-field splitting is given, since this method can't give one for spins on heavier atoms or on separate anions. The calculation is scalar-relativistic, with no spin–orbit coupling, and so has no g shift and no orbital term. It has no vibrations either. Nuclear spins, moments and abundances are from EasySpin's table, after Stone (IAEA INDC(NDS)-0658 and 0650).", "lab_check": "For nuclei other than transition-metal guests' own, the method passed its check against 73 measured couplings of 45 centres: HSE06's median error in a coupling's size was 7%, with 65 within 30%. DD-PBE0's was 7%, r²SCAN's 10% and PBEsol's 19%. HSE06's median error in 16 measured quadrupole couplings' sizes was 8%, and 58 of 71 centres had the point group of their source's model. Signs weren't checked, and many of the measured values were read from abstracts or from others' tables. Another 8 measured centres have no finished calculation.", "known_error": "In tests in HSE06 on a few centres, the largest coupling of the atom with the most spin changed by up to 7% in a cell twice as large (5 centres, in SiC, AlN, Si₃N₄ and HfO₂), by up to 3% with a higher cutoff and finer grids (9 centres), and by under 1% when relaxed further (10). In the first two of those tests, weaker couplings changed by up to 11% and 6%. All of those were at the Γ point. For five more centres in smaller cells of InGaZnO₄, In₂O₃ and ZnO, three of them at a mean-value point, the higher cutoff and finer grids changed none by over 4%. In narrower gaps the spin reaches further, and the errors are larger: for Se⁺ in Si, in PBEsol, 512 sites on a mesh changed the nearest Si's coupling by about 20%, and a weaker one by over a factor of two. Each PAW file was tested on a few small radicals or free ions, against all-electron X2C in PySCF in the same functional, with the coupling's operator by our own code. Each isotope below has VASP's error in a for the worst test with s-like spin, and for the worst with pure p or d spin, whose a comes from polarisation alone, where there was such a test. Those errors are percentages of the all-electron HSE06 value, and a positive one lies on the side away from zero. With p or d spin, much of r²SCAN's and PBEsol's difference from HSE06 in a is this error in the core's treatment, so b and the atoms' spins compare the functionals more fairly. The field gradients weren't tested in that way. Quadrupole couplings of B, Zn, Ga, Ge and In may be somewhat off. Searching 61 defects again, with three times the random moves, found a lower state at 7 of their 183 stable charges (4%).", "definitions": "Couplings are for H = S·A·I, with the state's whole spin S, and include the sign of the isotope's magnetic moment. The isotropic part a is the contact term. The axial part b is half of the dipolar principal value of largest size, so an axial tensor has a + 2b along its axis and a − b across it. At g = 2, 28.0 MHz splits a line by 1 mT. Vzz is the electric field gradient's principal value of largest size, and η is |Vxx − Vyy|/|Vzz|. In the methods other than HSE06, b and Vzz are from the principal values whose axes lie nearest to HSE06's. An atom's spin is the net spin, in electrons, of all the space that is nearer to it than to any other atom, so a vacancy's is shared among its neighbours. The parts by angular momentum are those within its PAW sphere, which misses much of a diffuse orbital and can take in some of a neighbour's. Places are in Å from the defect's middle. They and the axes are in the Cartesian frame of the primitive cell below. A small v is a vacancy.", "notes": ["Another state, with S = 1/2, was relaxed too, and in HSE06 lies 0.03 eV above this one, which is too close to tell which is the ground state.", "The quadrupole coupling of Al may be somewhat too small, through its PAW file."], "structure_in_HSE06": {"in_words": "One Mg lies on a 6-fold site of Al, with 6 O at 1.94 to 2.18 Å. One Mg lies on a 6-fold site of Al, with 6 O at 1.90 to 2.28 Å. Those two atoms are 2.95 Å apart.", "atoms_as_element_x_y_z_spin": ["Mg -1.25 -0.74 -0.27 0.00", "Mg 1.25 0.74 0.27 0.00", "O 1.96 2.29 1.08 0.00", "O 2.13 -0.81 1.04 0.03", "O -2.17 0.75 -1.11 0.03", "O -2.05 -2.26 -1.24 0.68", "O 0.46 -0.71 -1.30 0.71", "O -2.69 -0.66 1.13 0.05", "O -0.50 0.64 1.24 0.69", "O -0.47 -2.00 1.09 0.01", "O 0.44 1.94 -1.16 0.01", "O 2.66 0.62 -1.20 0.04", "O -0.34 -2.07 -3.19 0.21"]}, "spin_on_all_atoms_by_element": {"HSE06": {"Al": -0.05, "Mg": 0.01, "O": 3.04}, "DD-PBE0": {"Al": -0.05, "Mg": 0.01, "O": 3.04}, "r²SCAN": {"Al": -0.04, "Mg": 0.0, "O": 3.04}, "PBEsol": {"Al": -0.01, "Mg": 0.01, "O": 3.0}}, "isotopes": {"²⁵Mg": {"I": "5/2", "γ/2π_MHz/T": -2.608, "Q_barn": 0.199, "natural_abundance_percent": 10.0, "tests_on_radicals": {"with s-like spin": {"all_electron_a_in_HSE06_MHz": -177, "VASP's_error_percent": {"HSE06": 0, "r²SCAN": -6, "PBEsol": 0}}, "VASP's_error_in_b_in_HSE06_percent": 1}}, "¹⁷O": {"I": "5/2", "γ/2π_MHz/T": -5.774, "Q_barn": -0.0256, "natural_abundance_percent": 0.038, "tests_on_radicals": {"with s-like spin": {"all_electron_a_in_HSE06_MHz": -275, "VASP's_error_percent": {"HSE06": 3, "r²SCAN": 15, "PBEsol": 6}}, "with pure p spin": {"all_electron_a_in_HSE06_MHz": -58.8, "VASP's_error_percent": {"HSE06": 5, "r²SCAN": 69, "PBEsol": 19}}, "VASP's_error_in_b_in_HSE06_percent": 2}}, "²⁷Al": {"I": "5/2", "γ/2π_MHz/T": 11.103, "Q_barn": 0.1466, "natural_abundance_percent": 100.0, "tests_on_radicals": {"with s-like spin": {"all_electron_a_in_HSE06_MHz": 640, "VASP's_error_percent": {"HSE06": -1, "r²SCAN": -5, "PBEsol": 0}}, "with pure p spin": {"all_electron_a_in_HSE06_MHz": -118, "VASP's_error_percent": {"HSE06": 4, "r²SCAN": 11, "PBEsol": -4}}, "VASP's_error_in_b_in_HSE06_percent": 0}}}, "about_the_shells": "No symmetry was imposed on the runs. The approximate point group has those of the crystal's operations that keep the nearby atoms within 0.07 Å (0.2 Å in a flexible network, if its bonds match), and the main spins and their couplings within 15%, in HSE06 or on a mesh if one was run. Spins and tensors are averaged over it, since the supercell and its k-point often have less symmetry than the defect. Where they split like nuclei by more than that, the group found is too low. A shell is the nuclei of one element that lie about as far from the defect's middle and whose principal values match within about 5% of the largest, by symmetry or by chance. Its values are their mean, and its place, neighbours and axis are those of one of them. Only the defect's own atoms, those with the most spin and the most strongly coupled are given, and none that lies nearly as close to the defect's image in the next cell. The values are for one frozen structure, whose spin can be gathered on fewer atoms than ESR finds. A real centre that hops or tunnels between like distortions shows their average, and one on another of the host's sites may differ.", "approximate_point_group": "C1", "shells": [{"nucleus": "²⁵Mg", "count": 1, "role": "the defect's own", "place_Å": "-1.25 -0.74 -0.27", "from_the_nearest_atom_with_the_most_spin_Å": 1.99, "neighbours": "6 O at 1.94 to 2.18 Å", "spin_on_each_atom": {"HSE06": 0.004, "DD-PBE0": 0.005, "r²SCAN": 0.002, "PBEsol": 0.005}, "spin_in_its_sphere_in_HSE06": {"s": -0.003, "p": -0.001, "d": 0.002}, "isotropic_a_MHz": {"HSE06": 2.09, "DD-PBE0": 2.06, "r²SCAN": 1.95, "PBEsol": 1.55}, "axial_b_MHz": {"HSE06": -0.31, "DD-PBE0": -0.34, "r²SCAN": -0.23, "PBEsol": -0.18}, "principal_values_in_HSE06_MHz": [2.57, 2.23, 1.46], "axis_of_b_in_HSE06": "0.35 0.69 0.64", "quadrupole_coupling_eQVzz/h_MHz": {"HSE06": 11.9, "DD-PBE0": 12.7, "r²SCAN": 9.76, "PBEsol": 7.63}, "η_in_HSE06": 0.66}, {"nucleus": "²⁵Mg", "count": 1, "role": "the defect's own", "place_Å": "1.25 0.74 0.27", "from_the_nearest_atom_with_the_most_spin_Å": 2.01, "neighbours": "6 O at 1.90 to 2.28 Å", "spin_on_each_atom": {"HSE06": 0.003, "DD-PBE0": 0.003, "r²SCAN": 0.002, "PBEsol": 0.004}, "spin_in_its_sphere_in_HSE06": {"s": -0.002, "p": -0.001, "d": 0.001}, "isotropic_a_MHz": {"HSE06": 1.54, "DD-PBE0": 1.54, "r²SCAN": 1.42, "PBEsol": 1.1}, "axial_b_MHz": {"HSE06": 0.15, "DD-PBE0": 0.16, "r²SCAN": 0.12, "PBEsol": 0.1}, "principal_values_in_HSE06_MHz": [1.84, 1.45, 1.34], "axis_of_b_in_HSE06": "-0.33 0.78 -0.53", "quadrupole_coupling_eQVzz/h_MHz": {"HSE06": -8.19, "DD-PBE0": -8.58, "r²SCAN": -7.28, "PBEsol": -6.07}, "η_in_HSE06": 0.31}, {"nucleus": "¹⁷O", "count": 2, "role": "the one with the most spin in HSE06", "place_Å": "0.46 -0.71 -1.30", "neighbours": "2 Al at 1.83 to 1.97 Å and 2 Mg at 1.99 to 2.28 Å", "spin_on_each_atom": {"HSE06": 0.703, "DD-PBE0": 0.755, "r²SCAN": 0.6, "PBEsol": 0.501}, "spin_in_its_sphere_in_HSE06": {"s": 0.011, "p": 0.581}, "isotropic_a_MHz": {"HSE06": -14.2, "DD-PBE0": -16.3, "r²SCAN": -24.6, "PBEsol": -6.69}, "core's_part_of_a_in_HSE06_MHz": 30.7, "axial_b_MHz": {"HSE06": -36.4, "DD-PBE0": -39.0, "r²SCAN": -31.1, "PBEsol": -24.5}, "principal_values_in_HSE06_MHz": [-87.1, 22.5, 21.9], "axis_of_b_in_HSE06": "0.67 0.18 0.72", "quadrupole_coupling_eQVzz/h_MHz": {"HSE06": -12.5, "DD-PBE0": -13.6, "r²SCAN": -10.3, "PBEsol": -7.69}, "η_in_HSE06": 0.07}, {"nucleus": "¹⁷O", "count": 1, "place_Å": "-2.05 -2.26 -1.24", "from_the_nearest_atom_with_the_most_spin_Å": 2.95, "neighbours": "3 Al at 1.86 to 2.19 Å and 1 Mg at 1.97 Å", "spin_on_each_atom": {"HSE06": 0.681, "DD-PBE0": 0.741, "r²SCAN": 0.536, "PBEsol": 0.423}, "spin_in_its_sphere_in_HSE06": {"s": 0.01, "p": 0.567}, "isotropic_a_MHz": {"HSE06": -13.5, "DD-PBE0": -15.6, "r²SCAN": -21.7, "PBEsol": -5.42}, "core's_part_of_a_in_HSE06_MHz": 30.0, "axial_b_MHz": {"HSE06": -35.8, "DD-PBE0": -38.7, "r²SCAN": -28.2, "PBEsol": -21.2}, "principal_values_in_HSE06_MHz": [-85.0, 22.4, 22.1], "axis_of_b_in_HSE06": "0.35 0.67 -0.65", "quadrupole_coupling_eQVzz/h_MHz": {"HSE06": -12.4, "DD-PBE0": -13.6, "r²SCAN": -9.23, "PBEsol": -6.52}, "η_in_HSE06": 0.14}, {"nucleus": "¹⁷O", "count": 1, "place_Å": "-0.34 -2.07 -3.19", "from_the_nearest_atom_with_the_most_spin_Å": 2.46, "neighbours": "4 Al at 1.87 to 2.14 Å", "spin_on_each_atom": {"HSE06": 0.215, "DD-PBE0": 0.193, "r²SCAN": 0.226, "PBEsol": 0.226}, "spin_in_its_sphere_in_HSE06": {"s": 0.005, "p": 0.191}, "isotropic_a_MHz": {"HSE06": -8.77, "DD-PBE0": -9.65, "r²SCAN": -11.5, "PBEsol": -5.28}, "core's_part_of_a_in_HSE06_MHz": 10.4, "axial_b_MHz": {"HSE06": -10.5, "DD-PBE0": -9.47, "r²SCAN": -10.8, "PBEsol": -10.3}, "principal_values_in_HSE06_MHz": [-29.8, 3.81, -0.35], "axis_of_b_in_HSE06": "0.01 0.52 0.86", "quadrupole_coupling_eQVzz/h_MHz": {"HSE06": -1.71, "DD-PBE0": -1.45, "r²SCAN": -1.73, "PBEsol": -1.65}, "η_in_HSE06": 0.35}, {"nucleus": "¹⁷O", "count": 1, "place_Å": "0.25 2.02 3.18", "from_the_nearest_atom_with_the_most_spin_Å": 2.49, "neighbours": "4 Al at 1.87 to 2.04 Å", "spin_on_each_atom": {"HSE06": 0.163, "DD-PBE0": 0.139, "r²SCAN": 0.173, "PBEsol": 0.167}, "spin_in_its_sphere_in_HSE06": {"s": 0.004, "p": 0.144}, "isotropic_a_MHz": {"HSE06": -6.48, "DD-PBE0": -6.88, "r²SCAN": -8.44, "PBEsol": -3.57}, "core's_part_of_a_in_HSE06_MHz": 7.8, "axial_b_MHz": {"HSE06": -9.37, "DD-PBE0": -8.16, "r²SCAN": -9.68, "PBEsol": -8.89}, "principal_values_in_HSE06_MHz": [-25.2, 2.9, 2.87], "axis_of_b_in_HSE06": "0.18 0.60 0.78", "quadrupole_coupling_eQVzz/h_MHz": {"HSE06": -1.21, "DD-PBE0": -0.97, "r²SCAN": -1.26, "PBEsol": -1.12}, "η_in_HSE06": 0.84}, {"nucleus": "¹⁷O", "count": 1, "place_Å": "-2.86 -0.83 -3.25", "from_the_nearest_atom_with_the_most_spin_Å": 3.84, "neighbours": "4 Al at 1.87 to 2.03 Å", "spin_on_each_atom": {"HSE06": 0.079, "DD-PBE0": 0.064, "r²SCAN": 0.095, "PBEsol": 0.089}, "spin_in_its_sphere_in_HSE06": {"s": 0.002, "p": 0.071}, "isotropic_a_MHz": {"HSE06": -2.81, "DD-PBE0": -2.89, "r²SCAN": -4.18, "PBEsol": -1.68}, "core's_part_of_a_in_HSE06_MHz": 3.88, "axial_b_MHz": {"HSE06": -4.66, "DD-PBE0": -3.92, "r²SCAN": -5.24, "PBEsol": -4.53}, "principal_values_in_HSE06_MHz": [-12.1, 1.9, 1.8], "axis_of_b_in_HSE06": "0.40 -0.47 0.79", "quadrupole_coupling_eQVzz/h_MHz": {"HSE06": 1.27, "DD-PBE0": 1.43, "r²SCAN": 1.19, "PBEsol": 1.42}, "η_in_HSE06": 0.75}, {"nucleus": "²⁷Al", "count": 2, "place_Å": "1.23 -2.20 -2.02", "from_the_nearest_atom_with_the_most_spin_Å": 1.83, "neighbours": "6 O at 1.83 to 2.01 Å", "spin_on_each_atom": {"HSE06": -0.009, "DD-PBE0": -0.009, "r²SCAN": -0.008, "PBEsol": -0.004}, "spin_in_its_sphere_in_HSE06": {"s": -0.003, "p": -0.005, "d": -0.002}, "isotropic_a_MHz": {"HSE06": -8.26, "DD-PBE0": -8.53, "r²SCAN": -7.41, "PBEsol": -6.24}, "axial_b_MHz": {"HSE06": 0.37, "DD-PBE0": 0.41, "r²SCAN": 0.26, "PBEsol": 0.2}, "principal_values_in_HSE06_MHz": [-8.75, -8.53, -7.51], "axis_of_b_in_HSE06": "-0.50 0.73 0.46", "quadrupole_coupling_eQVzz/h_MHz": {"HSE06": 3.4, "DD-PBE0": 3.3, "r²SCAN": 3.58, "PBEsol": 3.91}, "η_in_HSE06": 0.82}], "agreement_between_methods": {"about": "Each is against HSE06. The overlap is 1 − Σ|s − s′|/Σ(|s| + |s′|) over all atoms, and is 1 where their spins are the same. The counts and the mean are over the shells above that have a principal value of 5 MHz or more in HSE06, and the mean is of the changes' sizes, in the principal value whose axis lies nearest to that of HSE06's largest.", "DD-PBE0": {"overlap_of_the_atoms'_spins": 0.95, "shells_with_the_same_sign_of_a": "6 of 6", "same_strongest_shell": true, "mean_change_in_the_largest_principal_value_percent": 8}, "r²SCAN": {"overlap_of_the_atoms'_spins": 0.89, "shells_with_the_same_sign_of_a": "6 of 6", "same_strongest_shell": true, "mean_change_in_the_largest_principal_value_percent": 10}, "PBEsol": {"overlap_of_the_atoms'_spins": 0.79, "shells_with_the_same_sign_of_a": "6 of 6", "same_strongest_shell": true, "mean_change_in_the_largest_principal_value_percent": 25}}, "host_crystal": {"space_group": "R-3c", "primitive_cell_Å": ["-4.7596 0.0000 0.0000", "2.3798 -4.1219 0.0000", "-2.3798 1.3740 4.3321"], "supercell_matrix": [[-2, -3, -1], [0, 2, -1], [3, 0, -1]], "nearest_image_Å": 12.7}, "run_times": ["a rough start in PBEsol or PBEsol+U, an HSE06 relaxation, and the couplings in HSE06 and then in the three other methods, in VASP (190 atoms): 3,186 s on 16 vCPUs (Intel Xeon).", "a rough start in PBEsol or PBEsol+U and an HSE06 relaxation of the other state, in VASP (190 atoms): 3,297 s on 16 vCPUs (Intel Xeon)."]}